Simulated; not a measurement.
{"formula": "La3Co2Ge4", "space_group": "C2/m", "property": "plasma frequency and Fermi velocity", "method": {"name": "r²SCAN", "program": "The DFT code and BoltzTraP2 26.3.1", "known_error": "In our tests on 28 metals, its plasma frequencies missed the measured ones by 13% in the median and were mostly too high, most of all in the magnets Fe and FeSn, at 1.7 and 2.6 times the measured."}, "notes": ["BoltzTraP2 interpolated the bands from 5942 irreducible k-points. The sums over the Fermi surface are at 300 K, without spin–orbit coupling, averaged over magnetic domains. The plasma frequency is Drude's, unscreened. All electrons are taken to have one mean free path λ, which isn't calculated. Correlations that make electrons heavier are left out.", "These are the figures of the magnetic order that is given, and can change much with that order.", "The remaining notes are on the crystal's structure and ground state.", "r²SCAN puts the magnetic metals Cr, Fe and Co too low in energy beside many of their compounds, so one that has been made can seem unstable, most of all where that element is among its competing phases.", "r²SCAN can give a metal moments that are too large, or that the real one lacks, and can choose the wrong order."], "caution": "The crystal's structure or ground state is in some doubt; see the notes after the results.", "structure": {"cell": {"a": 11.419, "b": 4.222, "c": 8.473, "beta": 99.03}, "sites": [["La", "2a", 0, 0, 0], ["La", "4i", 0.3455, 0, 0.339], ["Co", "4i", 0.396, 0, 0.7216], ["Ge", "4i", 0.0624, 0, 0.3777], ["Ge", "4i", 0.2792, 0, 0.9254]], "relaxed_in": "r²SCAN", "starting_structure": "a calculated one from the Alexandria database"}, "values": {"plasma_frequency_eV": 1.49, "rms_fermi_velocity_1e5_m_per_s": 1.83, "resistivity_times_mean_free_path_1e-16_ohm_m2": 45.2, "lowest_plasma_frequency_eV": 1.38, "highest_plasma_frequency_eV": 1.56, "resistivity_times_mean_free_path_along_best_axis_1e-16_ohm_m2": 39.9, "resistivity_times_mean_free_path_along_worst_axis_1e-16_ohm_m2": 51.6}, "ground_state": {"method": "r²SCAN", "program": "dft", "energy_above_hull_meV_per_atom": 44, "magnetic_order": "antiferromagnetic"}, "notes_on_the_results": {"notes": ["The plasma frequency is 1.56 eV at 18° from c, 1.51 along b and 1.38 at 18° from the normal to the bc plane, with a root mean square of 1.49. On their own k-mesh, these sums have 0.56 states per eV and atom at the Fermi level.", "The resistivity times λ is 39.9 × 10⁻¹⁶ Ω m² at 6° from c, 45.5 along b and 51.6 at 6° from the normal to the bc plane, with a harmonic mean of 45.2.", "The remaining notes are on the crystal's structure and ground state.", "Another structure of this formula, one built by analogy in space group C2/m too but with its atoms arranged differently, lies 10 meV per atom below the crystal.", "A non-collinear magnetic order, of which none was calculated, is likely to be lower.", "In its magnetic order, a distortion strains the crystal by up to 0.3% and shifts atoms by up to 0.03 Å, which is averaged out in the structure that is given."]}, "run_times": {"this_property": ["r²SCAN single point with band energies, 25 runs (18 atoms, 240 k-points, spin-polarised): from 92 s (bands at 106 k-points) to 5.8 min (bands at 495 k-points) on 16 vCPUs, summing to 94 min.", "BoltzTraP2, band interpolation and Boltzmann transport, 4 runs (18 atoms, 16 bands): from 4 s (106 irreducible k-points) to 21 s (2,185 irreducible k-points) on 4 vCPUs (Intel Xeon), summing to 36 s.", "BoltzTraP2, band interpolation and Boltzmann transport (18 atoms, 16 bands, 5,942 irreducible k-points): 1.8 min on 32 vCPUs (AMD EPYC).", "Together these used 26 vCPU-hours."]}}